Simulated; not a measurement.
{"formula": "SrS2", "space_group": "Immm", "property": "effective masses", "method": {"name": "r²SCAN+rVV10 without spin–orbit coupling or phonons, as the bare bands' conductivity masses, averaged over each edge's carriers at 300 K", "program": "The DFT code and BoltzTraP2 26.3.1"}, "notes": ["A carrier's mass is the harmonic mean over directions.", "The distance to the next band is the least at one k-point, among the states within 0.1 eV of the edge.", "Coordinates of k are in the reciprocal axes of the conventional cell."], "caution": "Some of these results are doubtful; see the notes after them.", "structure": {"cell": {"a": 5.196, "b": 5.313, "c": 5.714}, "sites": [["Sr", "2a", 0, 0, 0], ["S", "4f", 0.2967, 0.5, 0]], "relaxed_in": "r²SCAN+rVV10", "starting_structure": "a calculated one from the Alexandria database"}, "values": {"electron_mass_mₑ": 0.37, "electron_masses_by_direction_mₑ": {"along a": 0.14, "along b": 1.2, "along c": 47}, "electron_density_of_states_mass_mₑ": 2.4, "effective_density_of_conduction_states_at_300_K_per_cm3": 9.2e+19, "conduction_bottom_at": "zone-boundary point k = (0.5, 0, 0.5)", "distance_to_the_next_conduction_band_eV": 2.77, "hole_mass_mₑ": 0.61, "hole_masses_by_direction_mₑ": {"along a": 0.51, "along c": 0.65, "along b": 0.69}, "hole_density_of_states_mass_mₑ": 1.1, "effective_density_of_valence_states_at_300_K_per_cm3": 3.1e+19, "valence_top_at": "zone-boundary point k = (0, 0.5, 0.5)", "distance_to_the_next_valence_band_eV": 1.1}, "ground_state": {"method": "r²SCAN+rVV10", "program": "dft", "energy_above_hull_meV_per_atom": 76, "magnetic_order": "none"}, "notes_on_the_results": {"notes": ["The gap of these bands, 0.83 eV, is well under HSE06's with spin–orbit coupling, 1.58, so a light band's mass is probably too light.", "The remaining notes are on the crystal's structure and ground state.", "Another structure of this formula, a measured one (COD 2107167) in space group I4/mcm, lies 72 meV per atom below the crystal.", "At its size, the gap in r²SCAN+rVV10 is typically 20 to 40% too narrow, by our tests, and can be under half the real one."], "on_the_method": {"known_error": "These bands' gap is far from HSE06's, which our tests don't cover, and a light band's mass can then be off by a factor of two or more."}}, "run_times": {"this_property": ["r²SCAN+rVV10 single point with band energies, 5 runs (3 atoms, 288 k-points): from 11 s (bands at 125 k-points) to 14 s (bands at 260 k-points) on 4 vCPUs (Intel Xeon), summing to 62 s.", "BoltzTraP2, band interpolation and Boltzmann transport (3 atoms, 2 bands, 626 irreducible k-points): 7 s on 4 vCPUs (AMD EPYC).", "Together these used 4.6 vCPU-minutes."]}}